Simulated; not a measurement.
{"material": "β-Al₀.₅In₀.₂₅Ga₁.₂₅O₃/β-Al₀.₅Ga₁.₅O₃ on β-Al₀.₅Ga₁.₅O₃(001)", "family": "junctions of β-Ga₂O₃'s alloys", "design": {"substrate": "beta-Al0.5Ga1.5O3", "face": "001", "first": "beta-Al0.5In0.25Ga1.25O3", "second": "beta-Al0.5Ga1.5O3"}, "junction": "β-Al₀.₅In₀.₂₅Ga₁.₂₅O₃/β-Al₀.₅Ga₁.₅O₃ on β-Al₀.₅Ga₁.₅O₃(001)", "structure": "β-gallia", "substrate": "β-Al₀.₅Ga₁.₅O₃", "face": "(001)", "method": {"program": "dft", "version": "0.2.0 for most permittivities and relaxations of superlattices", "settings": "PAW at 520 eV. Each layer is relaxed in r²SCAN as a strained bulk crystal. Its band edges are those of a dielectric-dependent hybrid, which is PBE0 with its share of exact exchange set once to the inverse of the layer's electronic permittivity in r²SCAN. r²SCAN adds the shifts from a finer k-mesh and from spin–orbit coupling. The potentials at the atoms of an r²SCAN superlattice line up the two layers, whose middles are held while the interfaces relax, and the barriers are the mean of its two interfaces'."}, "check_against_measurements": {"summary": "The barrier for electrons was compared with 10 measured junctions of β-(Al,Ga)₂O₃ on β-Ga₂O₃ (Bhuiyan et al., 2020, 2021 and 2023; Wakabayashi et al., 2018), each a valence offset from photoemission plus measured gaps, with up to 52% Al, which was rounded to eighths. Its mean error was 0.07 eV in a value and 0.12 eV in a change between two junctions, but nine of the ten come from one laboratory and are uncertain by 0.15 to 0.2 eV, and four are on (100), which isn't offered here since its calculated value depends by up to 0.2 eV on where the alloy's cell is cut. The barrier for holes, on which the type of alignment rests, failed its check, and the face's effect, alloys with In or more Al, other substrates and the gaps are unchecked.", "properties": {"barrier for electrons": {"bar": "met", "least_change_taken_as_resolved": "0.2 eV"}}, "failed": {"barrier for holes": "an error in a change of 0.133 eV, against a bar of 0.06 and 0.125 for predicting no change"}}, "warnings": "An alloy is one small ordered cell, the interfaces are undoped, and the atoms don't vibrate. Whether a layer could be grown, or would relax its strain, separate or take another structure, is untested.", "definitions": "The barrier for electrons is the second layer's conduction edge less the first's, and that for holes is the first's valence edge less the second's. Of the four methods, the last is the result, and the only one that the check against measurements speaks of. The substrate only sets the lattice in the plane. Strain is positive under tension, against a lattice that in an alloy is interpolated linearly between calculated ones.", "barriers_from_the_first_layer_into_the_second_eV": {"r²SCAN": {"electrons": 0.203, "holes": 0.038}, "HSE06": {"electrons": 0.224, "holes": 0.045}, "dielectric-dependent hybrid": {"electrons": 0.239, "holes": 0.067}, "that hybrid with spin–orbit coupling": {"electrons": 0.239, "holes": 0.067}}, "calculated_alignment": "between straddling and staggered, as one barrier is under 0.1 eV", "layers": [{"material": "β-Al₀.₅In₀.₂₅Ga₁.₂₅O₃", "is_an_ordered_model_of_an_alloy": true, "strains_along_the_cell_vectors_in_the_plane_percent": [-1.48, -1.54], "principal_strains_in_the_plane_percent": [-1.54, -1.48], "strain_along_the_growth_percent": 1.18, "mean_bonds_A": {"In–O": 2.126, "Al–O": 1.944, "Ga–O": 1.985, "Ga–O in tetrahedra": 1.84}, "electronic_permittivity_r2scan": 3.59, "share_of_exact_exchange": 0.278, "orbitals_of_the_edges_r2scan": {"valence": {"O 2p": 0.981, "Ga 3d": 0.009}, "conduction": {"O 2s": 0.296, "O 2p": 0.067, "In 5s": 0.139, "Al 3s": 0.074, "Ga 4s": 0.407, "Ga 4p": 0.011}}, "gap_eV": {"r²SCAN": 3.129, "HSE06": 4.232, "dielectric-dependent hybrid": 5.24, "that hybrid with spin–orbit coupling": 5.241}, "structure_before_relaxing_A": {"symbols": ["O", "O", "O", "O", "O", "O", "O", "O", "O", "O", "O", "O", "In", "Al", "Ga", "Al", "Ga", "Ga", "Ga", "Ga"], "cell": [[12.142, 0.0, 0.0], [0.0, 3.007, 0.0], [-1.358128, 0.0, 5.707893]], "positions": [[1.854036, 0.0, 0.627868], [7.925036, 1.5035, 0.627868], [5.673393, 0.0, 1.466928], [11.744393, 1.5035, 1.466928], [9.447932, 0.0, 2.494349], [3.376932, 1.5035, 2.494349], [1.33594, 0.0, 3.213544], [7.40694, 1.5035, 3.213544], [5.110479, 0.0, 4.240964], [-0.960521, 1.5035, 4.240964], [8.929836, 0.0, 5.080025], [2.858836, 1.5035, 5.080025], [7.587268, 0.0, 1.792278], [1.516268, 1.5035, 1.792278], [3.196604, 0.0, 3.915615], [9.267604, 1.5035, 3.915615], [10.770804, 0.0, 1.170118], [4.699804, 1.5035, 1.170118], [0.013069, 0.0, 4.537775], [6.084069, 1.5035, 4.537775]]}, "structure_after_relaxing_A": {"symbols": ["O", "O", "O", "O", "O", "O", "O", "O", "O", "O", "O", "O", "In", "Al", "Ga", "Al", "Ga", "Ga", "Ga", "Ga"], "cell": [[12.142, 0.0, 0.0], [0.0, 3.007, 0.0], [-1.354238, 0.0, 5.722958]], "positions": [[1.844298, -0.0, 0.686565], [8.043762, 1.5035, 0.500243], [5.506843, 0.0, 1.364925], [11.814829, 1.5035, 1.481951], [9.598016, -0.0, 2.636635], [3.27233, 1.5035, 2.456215], [1.28529, 0.0, 3.163143], [7.513602, 1.5035, 3.392288], [5.066543, 0.0, 4.185103], [-0.928809, 1.5035, 4.313452], [9.084016, 0.0, 5.11512], [2.762469, 1.5035, 5.007783], [7.565455, -0.0, 1.846213], [1.463602, 1.5035, 1.817337], [3.152154, 0.0, 3.843001], [9.392217, 1.5035, 4.010981], [10.808157, -0.0, 1.198875], [4.503332, 1.5035, 1.069958], [0.068639, -0.0, 4.605107], [6.06087, 1.5035, 4.534687]]}}, {"material": "β-Al₀.₅Ga₁.₅O₃", "is_an_ordered_model_of_an_alloy": true, "strains_along_the_cell_vectors_in_the_plane_percent": [0.0, 0.0], "principal_strains_in_the_plane_percent": [0.0, 0.0], "strain_along_the_growth_percent": -0.04, "mean_bonds_A": {"Al–O": 1.941, "Ga–O": 1.989, "Ga–O in tetrahedra": 1.843}, "electronic_permittivity_r2scan": 3.56, "share_of_exact_exchange": 0.281, "orbitals_of_the_edges_r2scan": {"valence": {"O 2p": 0.984, "Ga 3d": 0.011}, "conduction": {"O 2s": 0.307, "O 2p": 0.046, "Al 3s": 0.075, "Ga 4s": 0.56, "Ga 4p": 0.012}}, "gap_eV": {"r²SCAN": 3.371, "HSE06": 4.501, "dielectric-dependent hybrid": 5.546, "that hybrid with spin–orbit coupling": 5.547}, "structure_before_relaxing_A": {"symbols": ["O", "O", "O", "O", "O", "O", "O", "O", "O", "O", "O", "O", "Al", "Ga", "Al", "Ga", "Ga", "Ga", "Ga", "Ga"], "cell": [[12.142, 0.0, 0.0], [0.0, 3.007, 0.0], [-1.381025, 0.0, 5.593022]], "positions": [[1.851517, 0.0, 0.615232], [7.922517, 1.5035, 0.615232], [5.667508, 0.0, 1.437407], [11.738508, 1.5035, 1.437407], [9.437926, 0.0, 2.44415], [3.366926, 1.5035, 2.44415], [1.323049, 0.0, 3.148871], [7.394049, 1.5035, 3.148871], [5.093466, 0.0, 4.155615], [-0.977534, 1.5035, 4.155615], [8.909457, 0.0, 4.977789], [2.838457, 1.5035, 4.977789], [7.580078, 0.0, 1.756209], [1.509078, 1.5035, 1.756209], [3.180897, 0.0, 3.836813], [9.251897, 1.5035, 3.836813], [10.76611, 0.0, 1.146569], [4.69511, 1.5035, 1.146569], [-0.005135, 0.0, 4.446452], [6.065865, 1.5035, 4.446452]]}, "structure_after_relaxing_A": {"symbols": ["O", "O", "O", "O", "O", "O", "O", "O", "O", "O", "O", "O", "Al", "Ga", "Al", "Ga", "Ga", "Ga", "Ga", "Ga"], "cell": [[12.142, 0.0, 0.0], [0.0, 3.007, 0.0], [-1.398956, 0.0, 5.590977]], "positions": [[1.877135, 0.0, 0.618716], [7.864359, 1.5035, 0.645407], [5.711244, -0.0, 1.439078], [11.747509, 1.5035, 1.44477], [9.363548, 0.0, 2.403462], [3.390356, 1.5035, 2.484016], [1.379497, -0.0, 3.187515], [7.352688, 1.5035, 3.106961], [5.0318, 0.0, 4.151899], [-1.004464, 1.5035, 4.146208], [8.865909, -0.0, 4.972262], [2.878685, 1.5035, 4.94557], [7.536525, -0.0, 1.753501], [1.518086, 1.5035, 1.78047], [3.20652, 0.0, 3.837476], [9.224958, 1.5035, 3.810507], [10.737857, 0.0, 1.147074], [4.699772, 1.5035, 1.14132], [0.005188, -0.0, 4.443904], [6.043272, 1.5035, 4.449657]]}}], "superlattice": {"thicknesses_A": {"β-Al₀.₅Ga₁.₅O₃": 14.0, "β-Al₀.₅In₀.₂₅Ga₁.₂₅O₃": 14.3}, "atoms_held": [1, 4, 7, 10, 13, 16, 19, 21, 23, 25, 26, 28, 31, 34, 37, 39, 41, 44, 46, 48, 51, 53, 54, 56, 58, 60, 63, 66, 69, 72, 75, 78, 80, 82, 85, 88, 91, 93, 95, 98], "structure_before_relaxing_A": {"symbols": ["O", "O", "O", "O", "O", "O", "O", "O", "O", "O", "O", "O", "O", "O", "O", "O", "O", "O", "O", "O", "O", "O", "O", "O", "O", "O", "O", "O", "O", "O", "Al", "Al", "Al", "Ga", "Ga", "Ga", "Al", "Al", "Ga", "Ga", "Ga", "Ga", "Ga", "Ga", "Ga", "Ga", "Ga", "Ga", "Ga", "Ga", "O", "O", "O", "O", "O", "O", "O", "O", "O", "O", "O", "O", "O", "O", "O", "O", "O", "O", "O", "O", "O", "O", "O", "O", "O", "O", "O", "O", "O", "O", "In", "In", "Al", "Al", "Ga", "Ga", "Ga", "Al", "Al", "Al", "Ga", "Ga", "Ga", "Ga", "Ga", "Ga", "Ga", "Ga", "Ga", "Ga"], "cell": [[12.142, 0.0, 0.0], [0.0, 3.007, 0.0], [5.259015, 0.0, 28.284838]], "positions": [[1.877135, 0.0, 0.618716], [12.620179, 0.0, 6.209693], [11.221223, 0.0, 11.80067], [7.864359, 1.5035, 0.645407], [6.465403, 1.5035, 6.236384], [5.066447, 1.5035, 11.827361], [5.711244, 0.0, 1.439078], [4.312288, 0.0, 7.030055], [2.913332, 0.0, 12.621032], [11.747509, 1.5035, 1.44477], [10.348553, 1.5035, 7.035747], [8.949597, 1.5035, 12.626724], [9.363548, 0.0, 2.403462], [7.964592, 0.0, 7.994439], [6.565636, 0.0, 13.585416], [3.390356, 1.5035, 2.484016], [1.9914, 1.5035, 8.074993], [12.734444, 1.5035, 13.66597], [1.379497, 0.0, 3.187515], [12.122541, 0.0, 8.778492], [7.352688, 1.5035, 3.106961], [5.953732, 1.5035, 8.697938], [5.0318, 0.0, 4.151899], [3.632844, 0.0, 9.742876], [11.137536, 1.5035, 4.146208], [9.73858, 1.5035, 9.737185], [8.865909, 0.0, 4.972262], [7.466953, 0.0, 10.563239], [2.878685, 1.5035, 4.94557], [13.621729, 1.5035, 10.536547], [7.536525, 0.0, 1.753501], [6.137569, 0.0, 7.344478], [4.738613, 0.0, 12.935455], [1.518086, 1.5035, 1.78047], [12.26113, 1.5035, 7.371447], [10.862174, 1.5035, 12.962424], [3.20652, 0.0, 3.837476], [1.807564, 0.0, 9.428453], [9.224958, 1.5035, 3.810507], [7.826002, 1.5035, 9.401484], [10.737857, 0.0, 1.147074], [9.338901, 0.0, 6.738051], [7.939945, 0.0, 12.329028], [4.699772, 1.5035, 1.14132], [3.300816, 1.5035, 6.732297], [14.04386, 1.5035, 12.323274], [12.147188, 0.0, 4.443904], [10.748232, 0.0, 10.034881], [6.043272, 1.5035, 4.449657], [4.644316, 1.5035, 10.040634], [9.811789, 0.0, 17.525486], [8.457551, 0.0, 23.248444], [3.869253, 1.5035, 17.339164], [14.657015, 1.5035, 23.062122], [13.474334, 0.0, 18.203846], [12.120096, 0.0, 23.926804], [7.64032, 1.5035, 18.320872], [6.286082, 1.5035, 24.04383], [5.423507, 0.0, 19.475556], [16.211269, 0.0, 25.198514], [11.239821, 1.5035, 19.295136], [9.885583, 1.5035, 25.018094], [10.607019, 0.0, 14.279106], [9.252781, 0.0, 20.002064], [7.898543, 0.0, 25.725022], [4.693331, 1.5035, 14.508251], [15.481093, 1.5035, 20.231209], [14.126855, 1.5035, 25.954167], [14.388272, 0.0, 15.301066], [13.034034, 0.0, 21.024024], [11.679796, 0.0, 26.746982], [8.39292, 1.5035, 15.429415], [7.038682, 1.5035, 21.152373], [5.684444, 1.5035, 26.875331], [6.263745, 0.0, 16.231083], [4.909507, 0.0, 21.954041], [15.697269, 0.0, 27.676999], [12.084198, 1.5035, 16.123746], [10.72996, 1.5035, 21.846704], [9.375722, 1.5035, 27.569662], [15.532946, 0.0, 18.685134], [14.178708, 0.0, 24.408092], [9.431093, 1.5035, 18.656258], [8.076855, 1.5035, 24.379216], [12.473883, 0.0, 14.958964], [11.119645, 0.0, 20.681922], [9.765407, 0.0, 26.40488], [6.571946, 1.5035, 15.126944], [5.217708, 1.5035, 20.849902], [16.00547, 1.5035, 26.57286], [6.633648, 0.0, 18.037796], [5.27941, 0.0, 23.760754], [12.470823, 1.5035, 17.908879], [11.116585, 1.5035, 23.631837], [9.390368, 0.0, 15.72107], [8.03613, 0.0, 21.444028], [6.681892, 0.0, 27.166986], [3.240599, 1.5035, 15.65065], [14.028361, 1.5035, 21.373608], [12.674123, 1.5035, 27.096566]]}, "structure_after_relaxing_A": {"symbols": ["O", "O", "O", "O", "O", "O", "O", "O", "O", "O", "O", "O", "O", "O", "O", "O", "O", "O", "O", "O", "O", "O", "O", "O", "O", "O", "O", "O", "O", "O", "Al", "Al", "Al", "Ga", "Ga", "Ga", "Al", "Al", "Ga", "Ga", "Ga", "Ga", "Ga", "Ga", "Ga", "Ga", "Ga", "Ga", "Ga", "Ga", "O", "O", "O", "O", "O", "O", "O", "O", "O", "O", "O", "O", "O", "O", "O", "O", "O", "O", "O", "O", "O", "O", "O", "O", "O", "O", "O", "O", "O", "O", "In", "In", "Al", "Al", "Ga", "Ga", "Ga", "Al", "Al", "Al", "Ga", "Ga", "Ga", "Ga", "Ga", "Ga", "Ga", "Ga", "Ga", "Ga"], "cell": [[12.142, 0.0, 0.0], [0.0, 3.007, 0.0], [5.259015, 0.0, 28.284838]], "positions": [[1.879106, 0.0, 0.5944], [12.620179, 0.0, 6.209693], [11.201534, 0.0, 11.803472], [7.86302, 1.5035, 0.662316], [6.465403, 1.5035, 6.236384], [5.108454, 1.5035, 11.854119], [5.712252, 0.0, 1.39643], [4.312288, 0.0, 7.030055], [2.965443, 0.0, 12.669127], [11.746844, 1.5035, 1.467844], [10.348553, 1.5035, 7.035747], [8.919608, 1.5035, 12.607635], [9.367206, 0.0, 2.396052], [7.964592, 0.0, 7.994439], [6.611214, 0.0, 13.68728], [3.388616, 1.5035, 2.476221], [1.9914, 1.5035, 8.074993], [12.734495, 1.5035, 13.615581], [1.380721, 0.0, 3.182441], [12.122541, 0.0, 8.778492], [7.34963, 1.5035, 3.105732], [5.953732, 1.5035, 8.697938], [5.033441, 0.0, 4.13522], [3.632844, 0.0, 9.742876], [11.136857, 1.5035, 4.155459], [9.73858, 1.5035, 9.737185], [8.865909, 0.0, 4.972262], [7.454825, 0.0, 10.566863], [2.878685, 1.5035, 4.94557], [13.643612, 1.5035, 10.546103], [7.536651, 0.0, 1.773618], [6.137569, 0.0, 7.344478], [4.812005, 0.0, 12.988332], [1.515035, 1.5035, 1.759707], [12.26113, 1.5035, 7.371447], [10.814287, 1.5035, 12.961908], [3.199115, 0.0, 3.835521], [1.807564, 0.0, 9.428453], [9.235241, 1.5035, 3.810172], [7.826002, 1.5035, 9.401484], [10.748545, 0.0, 1.128094], [9.338901, 0.0, 6.738051], [7.913083, 0.0, 12.348428], [4.686405, 1.5035, 1.133366], [3.300816, 1.5035, 6.732297], [14.092498, 1.5035, 12.324946], [12.147188, 0.0, 4.443904], [10.743408, 0.0, 10.040481], [6.043272, 1.5035, 4.449657], [4.65469, 1.5035, 10.060774], [9.78441, 0.0, 17.515483], [8.457551, 0.0, 23.248444], [3.912742, 1.5035, 17.337349], [14.657015, 1.5035, 23.062122], [13.474334, 0.0, 18.203846], [12.114773, 0.0, 23.91168], [7.64032, 1.5035, 18.320872], [6.292426, 1.5035, 24.065851], [5.423507, 0.0, 19.475556], [16.195284, 0.0, 25.179136], [11.239821, 1.5035, 19.295136], [9.898001, 1.5035, 25.035082], [10.637315, 0.0, 14.34757], [9.252781, 0.0, 20.002064], [7.926885, 0.0, 25.739636], [4.669865, 1.5035, 14.347962], [15.481093, 1.5035, 20.231209], [14.110609, 1.5035, 25.967522], [14.429371, 0.0, 15.387054], [13.034034, 0.0, 21.024024], [11.731995, 0.0, 26.748192], [8.333945, 1.5035, 15.37679], [7.038682, 1.5035, 21.152373], [5.645172, 1.5035, 26.858276], [6.215594, 0.0, 16.20104], [4.909507, 0.0, 21.954041], [15.639938, 0.0, 27.627669], [12.098092, 1.5035, 16.13914], [10.72996, 1.5035, 21.846704], [9.481673, 1.5035, 27.631914], [15.532946, 0.0, 18.685134], [14.150769, 0.0, 24.409348], [9.431093, 1.5035, 18.656258], [8.09869, 1.5035, 24.38209], [12.536201, 0.0, 14.998659], [11.119645, 0.0, 20.681922], [9.808085, 0.0, 26.44841], [6.487382, 1.5035, 15.077146], [5.217708, 1.5035, 20.849902], [15.972539, 1.5035, 26.525553], [6.620602, 0.0, 18.018458], [5.27941, 0.0, 23.760754], [12.480883, 1.5035, 17.914026], [11.116585, 1.5035, 23.631837], [9.341898, 0.0, 15.719143], [8.03613, 0.0, 21.444028], [6.65391, 0.0, 27.102295], [3.312609, 1.5035, 15.619802], [14.028361, 1.5035, 21.373608], [12.695635, 1.5035, 27.180961]]}}, "run_times": ["r²SCAN relaxation of a strained layer in the DFT code, 2 runs (20 atoms): 17 to 58 s each on 16 vCPUs (AMD EPYC, Intel Xeon).", "r²SCAN bands and permittivity of a strained layer in the DFT code, 2 runs (20 atoms): 79 to 138 s each on 16 vCPUs (AMD EPYC).", "r²SCAN, HSE06, dielectric-dependent hybrid and spin–orbit levels of a strained layer in the DFT code, 2 runs (20 atoms): 54 to 73 s each on 16 vCPUs (AMD EPYC).", "r²SCAN relaxation of the superlattice (100 atoms): 124 s on 16 vCPUs (AMD EPYC)."]}